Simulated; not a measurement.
{"property": "adsorption energy", "adsorbate": "Ta(NMe2)5", "adsorbate_name": "pentakis(dimethylamido)tantalum", "adsorbate_formula": "C10H30N5Ta", "surface": "bare bixbyite In₂O₃(111)", "series": ["Adsorption of compounds of Ta on bare bixbyite In₂O₃(111), changing the ligands", "Adsorption of Ta(NMe2)5 on bare oxides, changing the oxide", "Adsorption of Ta(NMe2)5 on bixbyite In₂O₃(111), changing how the surface is ended"], "definition": "The energy of the slab with one adsorbate, less those of the relaxed clean slab and the free adsorbate, so that a negative one means binding. It has no zero-point, thermal or spin–orbit term.", "method": "Plane-wave PAW DFT, with a dipole correction and Gaussian smearing of 0.01 eV, extrapolated to none. r²SCAN+rVV10 relaxed the slabs at a cutoff of 570 eV with the Γ point. rev-vdW-DF2, RPBE-D3, HSE06-D3 and ωB97M-V are self-consistent single points on those structures, at 510 eV (570 for ωB97M-V). D3 is the dftd3 library's, with zero damping for RPBE and Becke–Johnson damping for HSE06. The free adsorbate is in a box, at Γ, relaxed from a conformer that the learned potential OrbMol chose. The DFT code's cutoffs are the middle of a smooth edge, and its single points have its search for lower electronic states. The slab's runs have no spin, and that with the adsorbate was tested for a magnetic state.", "slab": "The slab was cut from the bulk crystal, with 3 trilayers, of which the lowest is held. Its back is bare and relaxed. Its cell has 72 O and 48 In, and one adsorbate on one side, which is 0.56 per nm².", "search": "The learned potential PET-MAD with D3 and another learned potential proposed poses from 240 starts and 48 further moves. DFT took a few steps in 10 trials, and went on to relax 2. The search was for the whole molecule, and didn't look for its reactions, whose products may lie much lower. Starts were put in contact, so a barrier may lie between the gas and a structure here.", "known_errors": "Against 25 measured energies of small molecules on bare MgO, TiO₂ and ZnO, r²SCAN+rVV10 passed our check. It missed them by 0.12 eV on average (20% of their mean), always binding too strongly, and changes between like cases by 0.08 eV (23%). The other methods' errors in the energies were 9% in rev-vdW-DF2, 17% in RPBE-D3, 24% in HSE06-D3 and 19% in ωB97M-V. None of those adsorbates had Ta, so this case counts as unchecked. In 76 adsorptions of molecules on silicon and, less often, its oxide and nitride, mostly weak ones, the mean differences from our values corrected to CCSD(T) were 8% (0.05 eV) for r²SCAN+rVV10, 10% for rev-vdW-DF2, 12% for ωB97M-V, 15% for RPBE-D3 and 17% for HSE06-D3. In 70 random cases, two searches that were at least as thorough as this one differed by over 0.05 eV in five (by up to 1.2 eV, or about 50%), and in a sixth only one of them found a minimum with the molecule whole. So a lower structure is missed in a few per cent or more. In 25 cases, 1.3 to 2 times the area moved the energy by 0.02 eV on average (1%), and 0.19 at most. In 27 cases on nine crystalline faces, a slab half as thick again moved it by 0.01 eV on average (1%) and 0.08 at most, but on rutile TiO₂(110) the thickness moved it by up to 0.3 eV (12%).", "doubts": ["Some of these results are doubtful; see the notes after them."], "adsorption_energy_eV": {"r²SCAN+rVV10": -2.18, "rev-vdW-DF2": -1.46, "RPBE-D3": -1.31, "HSE06-D3": -2.24, "ωB97M-V": -2.39}, "agreement": "The 5 functionals agree on the sign. They span 1.08 eV, or 50% of r²SCAN+rVV10's value.", "in_r²SCAN+rVV10": {"geometry": {"about": "A bond here is a distance within 0.4 Å of the sum of two covalent radii, or 0.3 Å with H.", "binding": "Its Ta is bonded to 1 O of the surface; 2 of its N are each bonded to 1 In of the surface.", "bonds_to_the_surface": {"adsorbate Ta (which had bonds to 5 N) to surface O (which had bonds to 3 In)": {"ang": [2.02], "bond_index_ICOBI": [0.76]}, "adsorbate N (which had bonds to 2 C and 1 Ta) to surface In (which had bonds to 5 O)": {"ang": [2.22, 2.27], "bond_index_ICOBI": [0.51, 0.46]}}, "height_of_its_lowest_N_over_the_outermost_O_ang": 1.01, "its_most_changed_bonds_free_and_adsorbed_ang": {"Ta–N": [[2.026, 2.5], [2.042, 2.44], [2.042, 1.999], [1.985, 2.019]], "C–N": [[1.444, 1.469], [1.448, 1.467], [1.453, 1.471], [1.445, 1.462]]}, "largest_move_in_the_slab_but_for_H_ang": {"O": 0.55}, "shortest_distance_to_its_periodic_images_ang": 6.68}, "parts_of_the_energy_eV": {"straining_the_slab": 1.51, "straining_the_adsorbate": 4.24, "joining_the_two_in_those_shapes": -7.93}, "rVV10's_term_within_the_whole_eV": -1.19, "bader_charges_e": {"net_on_the_adsorbate's_atoms": 0.16, "at_its_closest_bonds_before_and_after": {"adsorbate Ta (which had bonds to 5 N)": [2.64, 2.73], "surface O (which had bonds to 3 In)": [-1.23, -1.29], "adsorbate N (which had bonds to 2 C and 1 Ta)": [-1.22, -1.17], "surface In (which had bonds to 5 O)": [1.89, 1.88]}}, "dipole_of_the_free_adsorbate_debye": 0.68, "shift_of_the_vacuum_level_on_adsorption_eV": -0.97, "other_relaxed_structures": [{"binding": "Its H is near enough to the surface's In for a long or partial bond.", "closest_bonds": ["adsorbate H (which had bonds to 1 C) to surface In (which had bonds to 5 O), 2.37 Å"], "energy_from_the_same_zero_eV": -1.5}], "structure": {"about": "In Å, from the slab's nearest atom, with z along the outward normal.", "cell_ang": [[14.324, 0.0, 0.0], [-7.162, 12.405, 0.0], [0.0, 0.0, 32.0]], "adsorbate": ["Ta 1.84 -2.69 2.44", "C 2.45 -6.11 1.90", "N 1.62 -4.98 1.48", "C 0.23 -5.44 1.67", "H 2.11 -7.05 1.43", "H 3.50 -5.97 1.65", "H 2.37 -6.27 2.98", "H -0.47 -4.62 1.51", "H 0.08 -5.83 2.68", "H -0.01 -6.27 0.99", "C 4.86 -1.30 2.27", "N 4.14 -2.42 1.66", "C 5.11 -3.51 1.65", "H 5.09 -1.49 3.33", "H 4.28 -0.38 2.19", "H 5.84 -1.13 1.78", "H 4.64 -4.46 1.38", "H 5.60 -3.64 2.62", "H 5.95 -3.32 0.95", "C -0.88 -1.56 2.95", "N -0.05 -2.75 3.08", "C -0.76 -3.71 3.91", "H -0.54 -0.90 2.16", "H -0.89 -0.99 3.89", "H -1.91 -1.84 2.69", "H -1.12 -3.22 4.82", "H -0.13 -4.54 4.19", "H -1.65 -4.09 3.39", "C 3.70 -4.47 4.34", "N 2.57 -3.61 4.09", "C 1.93 -3.35 5.38", "H 4.14 -4.86 3.43", "H 3.41 -5.32 4.97", "H 4.49 -3.93 4.89", "H 2.66 -2.97 6.10", "H 1.13 -2.61 5.29", "H 1.51 -4.27 5.80", "C 2.77 -0.52 4.42", "N 2.12 -0.83 3.16", "C 1.62 0.42 2.61", "H 3.33 -1.37 4.81", "H 3.47 0.31 4.28", "H 2.04 -0.20 5.17", "H 1.00 0.94 3.35", "H 2.46 1.09 2.36", "H 1.01 0.23 1.73"], "nearest_atoms_of_the_slab": ["O 0.00 0.00 0.00", "O 1.57 -2.42 0.46", "In 1.74 -4.68 -0.71", "In 3.54 -1.79 -0.43", "O -1.98 -2.91 0.47", "In 1.54 1.40 -0.45", "O 3.34 0.37 -0.04", "In 5.56 -5.14 -0.88", "O 3.78 -4.00 -0.97", "In -0.10 -8.20 -0.68", "O 6.98 -3.56 -1.39", "O 1.55 -6.77 -1.09", "In 7.41 -1.64 -0.50", "In -2.19 -4.77 -0.51", "O 7.26 0.43 0.14", "O 1.57 -9.27 -0.01", "O -1.62 -6.74 -1.17", "In 3.16 -8.22 -0.89", "O -0.25 -4.10 -1.30", "O 5.45 -1.11 -1.15", "In -0.36 -2.00 -0.64", "O 8.89 -2.79 0.47", "In 5.33 1.05 -0.40", "O 7.29 -6.00 -0.03", "O 5.02 -7.28 -0.88", "O 1.87 3.47 0.01", "O -3.57 0.16 0.48", "In -1.87 0.89 -0.54"]}}, "orbital_levels_from_the_vacuum_eV": {"about": "A thin slab's edges differ from a thick crystal's, and may be those of either face. An empty level within 1.2 eV of the vacuum is left out.", "r²SCAN+rVV10": {"clean_slab_over_the_whole_zone": {"highest_filled": -6.5, "lowest_empty": -5.09}, "free_adsorbate": {"highest_filled": -4.47}, "with_the_adsorbate_on_the_mesh": {"highest_filled": -4.69, "lowest_empty": -4.05, "shares_of_those_on_the_adsorbate": [0.96, 0.03]}}, "HSE06": {"clean_slab_over_the_whole_zone": {"highest_filled": -7.18, "lowest_empty": -4.79}, "free_adsorbate": {"highest_filled": -5.08}, "with_the_adsorbate_on_the_mesh": {"highest_filled": -5.24, "lowest_empty": -3.82, "shares_of_those_on_the_adsorbate": [0.96, 0.03]}}}, "notes_on_the_results": {"doubts": ["It counts as whole, but has 2 Ta–N bonds stretched by over 18%, and so has gone part of the way to a reaction."]}, "runs_below": "They are those on the slab with its adsorbate, and any that ran out of memory. The references' had like inputs, and are left out with their warnings. The first steps were stopped after six on purpose, which the DFT code can call a failure.", "run_times": ["run in the DFT code that needed more memory, 2 runs: 96 to 430 s each on 8 vCPUs (AMD EPYC).", "relaxations with a learned potential, and not DFT (166 atoms): 65 s on one shared H100.", "search for poses with the learned potential PET-MAD-S 1.6.0 and D3 (166 atoms): 2,868 s on 16 vCPUs (AMD EPYC).", "r²SCAN+rVV10 first steps from several poses in the DFT code, 3 runs (166 atoms): 595 to 1,977 s each on 8 vCPUs (Intel Xeon).", "r²SCAN+rVV10 relaxation, 2 runs (166 atoms): 312 to 642 s each on 8 vCPUs (AMD EPYC, Intel Xeon).", "r²SCAN+rVV10 single point, 2 runs (166 atoms): 264 to 451 s each on 16 vCPUs (AMD EPYC, Intel Xeon).", "rev-vdW-DF2 and RPBE single points (166 atoms): 103 s on 8 vCPUs (AMD EPYC).", "HSE06 single point (166 atoms): 936 s on 8 vCPUs (Intel Xeon).", "ωB97M-V single point (166 atoms): 1,525 s on 16 vCPUs (AMD EPYC)."]}